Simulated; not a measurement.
{"formula": "WMo2Te4Se2", "space_group": "P3m1", "property": "Bader charges", "method": {"name": "r²SCAN+rVV10, with Bader's analysis of the density", "program": "our DFT code", "known_error": "In our tests on over 100 crystals, our DFT code's and VASP's mean charges of an element differed by 0.01 e in the median, and by about 0.3 e at most, in perchlorates, where our DFT code's match a calculation with all the electrons."}, "notes": ["Sites are numbered by element in the order of the structure's list, and are given only where an element's atoms differ by 0.05 e or more.", "A Bader charge is not an oxidation state: in a salt it's usually smaller, and in an alloy it also counts how the atoms share the space.", "Our own script averages the atoms' charges, and gives any maximum of the density on a bond between two like atoms of a non-metal or metalloid to those atoms.", "The values leave out spin–orbit coupling.", "The remaining notes are on the crystal's structure and ground state.", "With spin–orbit coupling a gap in r²SCAN+rVV10 is usually too narrow, so it needn't be nearer the real one than the gap without."], "caution": "The crystal's structure or ground state is in some doubt; see the notes after the results.", "structure": {"cell": {"a": 3.457, "c": 21.421}, "sites": [["W", "1a", 0, 0, 0], ["Mo", "1a", 0, 0, 0.348], ["Mo", "1b", "1/3", "2/3", 0.6647], ["Te", "1a", 0, 0, 0.5794], ["Te", "1a", 0, 0, 0.7499], ["Te", "1b", "1/3", "2/3", 0.0855], ["Te", "1b", "1/3", "2/3", 0.9144], ["Se", "1b", "1/3", "2/3", 0.2728], ["Se", "1b", "1/3", "2/3", 0.4232]], "relaxed_in": "r²SCAN+rVV10", "starting_structure": "a calculated one from the Alexandria database"}, "values": {"mean_charges_e": {"W": 0.7, "Mo": 0.88, "Te": -0.33, "Se": -0.57}, "charges_of_unlike_sites_e": {"Mo1": 1.11, "Mo2": 0.65}, "mean_basin_volumes_Å3": {"W": 16.4, "Mo": 15.2, "Te": 30.0, "Se": 27.4}}, "ground_state": {"method": "r²SCAN+rVV10", "program": "our DFT code", "energy_above_hull_meV_per_atom": 65, "magnetic_order": "none"}, "notes_on_the_results": {"notes": ["The remaining notes are on the crystal's structure and ground state.", "Another structure of this formula, one from the Materials Project in space group P3m1 too but with its atoms arranged differently, lies 24 meV per atom below the crystal.", "In r²SCAN+rVV10, a gap as narrow as this crystal's is often half the real one, or less."]}, "run_times": {"this_property": ["Our DFT code, r²SCAN+rVV10 single point with Bader charges (9 atoms, 225 k-points): 50 s on 4 vCPUs (AMD EPYC)."]}}